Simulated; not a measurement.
{"formula": "BP", "space_group": "F-43m", "property": "the optical frequencies, with the atoms that move in each", "method": {"name": "lattice dynamics at Γ, starting from the crystal as relaxed in AM05", "program": "VASP 6.6.1", "run_in": "AM05", "as_run": ["VASP calculated the vibrations at Γ from displacements in AM05, for the relaxed crystal."], "in_general": "The harmonic frequencies at the zone centre of the primitive cell are calculated in the ground state's own method and magnetic order, for a metal or an insulator. They leave out the longitudinal shift, anharmonicity and the rest of the zone, so they can't show that a crystal is stable. Against 15 or more crystals' measurements, r²SCAN's and HSE06's highest frequency was typically 2 or 3% off, more if soft. Our DFT code gives the force constants, or VASP the forces on displaced atoms, from which our own scripts take them. The scripts impose the crystal's symmetry and the acoustic sum rule, and find the modes."}, "notes": ["VASP calculated the vibrations at Γ from displacements in AM05, for the relaxed crystal."], "values": {"lowest_optical_vibration_at_Γ_in_cm⁻¹": 814, "highest_vibration_at_Γ_without_the_longitudinal_shift_in_cm⁻¹": 814}, "structure": {"cell": {"a": 4.519}, "sites": [["B", "4a", 0, 0, 0], ["P", "4c", 0.25, 0.25, 0.25]], "relaxed_in": "AM05", "starting_structure": "a measured one from the Crystallography Open Database"}, "notes_on_the_results": {"notes": ["Optical vibrations at Γ in cm⁻¹: 814 (×3). Its kinetic energy is 74% B and 26% P. In a polar crystal these are the transverse frequencies.", "Each element's frequency in cm⁻¹, if one of its atoms moved in every primitive cell, all in step, with the other atoms held, as a root mean square over sites and directions: B 701 and P 414. That leaves out the forces between an atom and its own copies, the nearest 3.2 Å away, so an atom that moved alone could be far faster. The root mean square of all the frequencies at Γ, with the three acoustic ones as zero, is 576 cm⁻¹."]}, "run_times": {"this_calculation": ["VASP, AM05 forces in one displaced cell for Γ phonons, 2 runs (2 atoms, 7×7×7 k-mesh): 8 to 10 s each on 16 vCPUs (AMD EPYC)."]}}